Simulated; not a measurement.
{"material": "amorphous Si₆₂H₂₂B₁₆ at 1.981 g/cm³", "family": "covalent amorphous films", "design": {"base": "Si", "second": "B", "second_percent": 16, "third": "H", "third_percent": 22, "fourth": null, "fourth_percent": 0, "packing": 89}, "nominal_atomic_percent": {"B": 16.0, "H": 22.0, "Si": 62.0}, "method": "One cell of this glass, which learned potentials quenched from the melt and DFT then relaxed. One cell's values scatter about the glass's. Springs hindered gas molecules from forming while it was hot, and where there is Si they also hinder any O from bonding to C or H. The density is an input. So fast a quench leaves far more dangling bonds than a real film has, and the composition may really crystallise or unmix. VASP then calculated the cells in r²SCAN+rVV10 at one k-point, without spin. A learned potential proposes how the ions follow a strain or a field, and directions in which it slides are pinned. That can leave one cell's modulus a fifth too high. The moduli are Voigt's averages, an upper bound. Neighbours are counted within 0.4 Å of the sum of their covalent radii but not across four-membered rings, and their means are over the atoms other than hydrogen. The mean bond length averages each kind of bond's median, and leaves out bonds to hydrogen. The formation energy is from the elements' crystals and molecules, with no correction. The electrons' responses are plain r²SCAN's. The spectrum is of independent electrons on a finer mesh, with the empty bands raised by HSE06's shift. The index is at 633 nm, from ε∞ in a finite field, with that spectrum's dispersion.", "check_against_measurements": {"summary": "Against measurements on deposited films, at their measured densities, this method's mean error, and its root-mean-square error in a change, were: Young's modulus 15% high and 31% (9 cases, and 4 with no value); index 31% high and 76% (10 cases, and 7 with no value); dielectric constant κ 4% low and 23% (13 cases, and 1 with no value). Over amorphous materials of all sorts, they were 1% high and 2% for 50 bond lengths, and 1% high and 13% for 53 coordination numbers. The index did no better than predicting no change. No formation energy or thermal conductivity was compared.", "properties": {"Young's modulus": {"bar": "missed, with an error in a change of 31%, against a bar of 22% and 143% for predicting no change", "least_change_taken_as_resolved": "37%"}, "dielectric constant κ": {"bar": "missed, with an error in a change of 23%, against a bar of 15% and 40% for predicting no change", "least_change_taken_as_resolved": "27%"}, "mean bond length": {"bar": "missed, with an error in a change of 2.7% among films, against a bar of 2% and 22% for predicting no change", "least_change_taken_as_resolved": "4%"}, "mean coordination number": {"bar": "missed, with an error in a change of 13% (15% among films), against a bar of 10% and 69% for predicting no change", "least_change_taken_as_resolved": "17%"}}, "failed": {"refractive index": "an error in a change of 76%, against a bar of 3.5% and 18% for predicting no change"}}, "atoms_in_the_cell": {"B": 19, "H": 27, "Si": 75}, "density_g_per_cm3": 1.981, "youngs_modulus_gpa": 88.397, "mean_coordination": 4.245, "mean_bond_length_angstrom": 2.25, "formation_energy_ev_per_atom": 0.237, "pressure_gpa": -1.639, "bulk_modulus_gpa": 52.001, "shear_modulus_gpa": 36.327, "failures": [], "structure_from_the_learned_potential": {"cubic_cell_side_angstrom": 12.516, "positions_angstrom": {"B": [[10.461, 5.046, 11.086], [0.431, 11.939, 3.436], [4.59, 10.053, 2.596], [11.338, 5.083, 3.647], [2.429, 5.536, 8.766], [3.083, 4.439, 9.914], [3.386, 11.254, 2.347], [1.892, 10.79, 1.228], [11.468, 4.926, 9.647], [1.754, 10.779, 2.984], [0.459, 9.936, 7.98], [0.462, 11.834, 0.587], [3.673, 6.912, 1.38], [9.367, 7.787, 1.28], [9.753, 5.29, 9.532], [12.267, 0.039, 1.979], [9.285, 11.12, 2.464], [0.291, 10.883, 2.021], [4.115, 5.704, 9.4]], "H": [[8.941, 4.477, 9.225], [9.642, 0.607, 5.842], [10.421, 5.25, 2.894], [1.882, 9.776, 3.627], [9.471, 2.606, 0.438], [9.946, 8.34, 2.16], [8.354, 4.878, 7.319], [11.756, 0.725, 7.205], [3.155, 3.35, 9.418], [11.91, 4.724, 6.536], [8.745, 3.071, 2.582], [1.205, 2.339, 5.354], [9.92, 11.729, 3.289], [10.731, 3.336, 1.345], [12.014, 3.973, 3.227], [11.9, 10.207, 7.524], [11.937, 7.95, 3.432], [11.039, 9.855, 5.307], [11.891, 3.803, 9.578], [12.065, 9.956, 2.022], [12.305, 11.79, 4.434], [2.159, 9.859, 0.542], [11.136, 0.399, 1.902], [1.875, 11.888, 0.502], [10.286, 4.075, 11.746], [9.604, 6.601, 1.208], [9.937, 10.428, 1.747]], "Si": [[12.347, 1.308, 10.201], [5.374, 6.803, 10.686], [9.718, 9.399, 5.809], [10.08, 11.517, 10.058], [0.103, 6.65, 3.665], [6.803, 7.989, 3.684], [7.279, 3.153, 2.839], [2.384, 12.483, 3.895], [0.495, 6.14, 9.08], [5.437, 11.342, 8.513], [3.491, 7.279, 5.016], [3.894, 1.673, 6.751], [1.875, 6.248, 2.148], [9.455, 8.519, 11.933], [1.747, 11.453, 7.793], [0.422, 9.762, 10.0], [0.798, 5.231, 0.385], [11.166, 8.26, 10.364], [3.456, 0.589, 10.65], [12.266, 11.665, 11.168], [4.097, 4.892, 1.105], [8.301, 10.382, 11.066], [6.576, 0.886, 2.901], [6.504, 2.833, 9.322], [9.902, 1.333, 10.108], [6.294, 6.764, 7.286], [9.232, 10.718, 7.785], [6.635, 2.42, 11.696], [2.944, 4.23, 3.036], [7.189, 4.112, 4.99], [7.09, 12.086, 4.807], [6.923, 6.03, 12.348], [8.307, 10.128, 3.957], [0.494, 0.965, 7.989], [8.503, 2.053, 8.211], [4.884, 1.169, 8.821], [9.574, 7.138, 8.75], [0.918, 1.563, 1.277], [4.368, 8.033, 2.96], [8.493, 0.167, 6.703], [10.777, 4.961, 5.601], [3.049, 7.537, 8.71], [4.1, 8.101, 12.239], [12.012, 6.259, 11.28], [4.439, 8.154, 6.933], [2.609, 4.151, 11.838], [9.675, 7.037, 6.284], [4.416, 0.491, 1.889], [6.288, 4.051, 0.848], [5.466, 4.732, 8.221], [7.33, 7.863, 1.355], [4.859, 10.428, 6.392], [7.173, 7.727, 9.196], [1.261, 6.827, 5.682], [7.542, 6.479, 5.341], [5.631, 9.513, 0.91], [12.162, 3.568, 1.586], [8.931, 3.745, 6.543], [8.917, 6.356, 11.138], [2.022, 4.908, 6.875], [3.326, 11.023, 9.564], [8.118, 12.355, 1.407], [1.684, 1.983, 11.577], [8.754, 1.526, 12.24], [2.761, 1.924, 2.644], [1.687, 2.587, 6.754], [7.327, 10.038, 8.993], [2.634, 8.978, 10.541], [5.213, 0.591, 12.159], [0.881, 8.024, 7.659], [5.196, 3.59, 6.152], [6.679, 11.312, 12.436], [3.655, 4.96, 5.131], [3.199, 12.05, 6.004], [5.756, 10.189, 4.239]]}}, "structure_relaxed_by_dft": {"cubic_cell_side_angstrom": 12.516, "positions_angstrom": {"B": [[10.443, 4.877, 11.149], [0.496, 12.173, 3.233], [4.551, 9.988, 2.514], [11.349, 5.039, 3.742], [3.25, 5.479, 8.261], [2.389, 5.083, 9.805], [3.363, 11.163, 2.306], [1.847, 10.739, 1.184], [11.498, 4.912, 9.8], [1.703, 10.867, 2.948], [0.5, 9.781, 7.959], [0.478, 11.741, 0.455], [3.61, 6.895, 1.275], [9.375, 7.858, 1.364], [9.754, 5.242, 9.61], [12.225, 0.054, 1.746], [9.307, 11.264, 2.625], [0.258, 10.932, 1.974], [4.077, 5.869, 9.571]], "H": [[8.968, 4.443, 9.193], [9.59, 0.602, 5.814], [10.384, 5.164, 3.037], [1.758, 9.92, 3.688], [9.35, 2.658, 0.48], [9.925, 8.506, 2.206], [8.331, 4.848, 7.341], [11.769, 0.756, 7.094], [2.206, 3.94, 9.41], [12.03, 4.662, 6.629], [8.652, 2.909, 2.519], [1.29, 2.329, 5.324], [9.864, 12.023, 3.398], [10.625, 3.314, 1.482], [12.051, 3.918, 3.358], [11.904, 9.965, 7.53], [11.859, 7.928, 3.53], [11.098, 9.835, 5.35], [12.017, 3.817, 9.775], [12.006, 10.037, 2.11], [12.506, 12.416, 4.292], [2.106, 9.75, 0.567], [11.089, 0.402, 1.652], [1.89, 11.792, 0.402], [10.287, 3.9, 11.807], [9.593, 6.659, 1.403], [10.046, 10.601, 1.961]], "Si": [[12.328, 1.263, 10.134], [5.505, 6.797, 10.738], [9.791, 9.362, 5.896], [10.061, 11.484, 10.106], [0.075, 6.644, 3.723], [7.086, 7.918, 3.711], [7.213, 3.037, 2.892], [2.586, 12.484, 3.796], [0.592, 6.038, 9.294], [5.431, 11.382, 8.558], [3.534, 7.261, 4.965], [3.951, 1.664, 6.723], [1.803, 6.276, 2.156], [9.443, 8.489, 11.98], [1.711, 11.377, 7.704], [0.479, 9.664, 9.972], [0.675, 5.218, 0.473], [11.162, 8.243, 10.391], [3.394, 0.6, 10.63], [12.29, 11.591, 11.07], [4.014, 4.868, 0.96], [8.273, 10.355, 11.102], [6.487, 0.769, 3.06], [6.438, 2.874, 9.346], [9.876, 1.31, 10.18], [6.339, 6.775, 7.235], [9.257, 10.696, 7.855], [6.565, 2.38, 11.721], [2.904, 4.267, 2.934], [7.326, 4.025, 5.016], [6.969, 11.888, 5.05], [6.963, 5.913, 12.429], [8.396, 10.107, 4.015], [0.498, 0.926, 7.915], [8.481, 2.052, 8.281], [4.86, 1.194, 8.833], [9.54, 7.134, 8.849], [0.863, 1.618, 1.18], [4.142, 8.001, 2.834], [8.528, 0.143, 6.773], [10.872, 4.923, 5.729], [3.272, 7.69, 8.5], [4.118, 8.099, 12.177], [11.836, 6.237, 11.45], [4.656, 8.303, 6.709], [2.434, 4.292, 11.708], [9.756, 6.99, 6.392], [4.397, 0.499, 1.956], [6.19, 3.97, 0.894], [5.377, 4.765, 8.111], [7.308, 7.786, 1.364], [5.105, 10.684, 6.271], [7.177, 7.745, 9.156], [1.31, 6.814, 5.694], [7.679, 6.382, 5.387], [5.655, 9.44, 0.864], [12.063, 3.566, 1.681], [9.005, 3.712, 6.624], [8.958, 6.271, 11.269], [2.228, 4.855, 6.635], [3.287, 11.053, 9.491], [8.051, 12.358, 1.497], [1.633, 2.056, 11.472], [8.687, 1.524, 12.313], [2.706, 1.982, 2.557], [1.754, 2.561, 6.736], [7.297, 10.047, 9.021], [2.718, 8.963, 10.448], [5.155, 0.522, 12.161], [1.036, 7.865, 7.729], [5.287, 3.537, 6.061], [6.666, 11.288, 12.487], [3.835, 4.918, 4.932], [3.248, 12.045, 5.969], [5.849, 9.871, 4.019]]}}, "run_times": ["melt and quenches on learned NEPs in LAMMPS, and an anneal on PET-MAD-S 1.6, 6 runs (116 to 121 atoms): 2,674 to 2,885 s each on 4 vCPUs (Intel Xeon).", "r²SCAN+rVV10 relaxation in VASP, 6 runs (116 to 121 atoms): 628 to 1,470 s each on 16 vCPUs (AMD EPYC, Intel Xeon).", "r²SCAN response to a field in VASP, 2 runs (121 atoms): 993 to 2,422 s each on 16 vCPUs (AMD EPYC, Intel Xeon).", "r²SCAN+rVV10 force constants in VASP, 2 runs (121 atoms): 473 to 879 s each on 16 vCPUs (AMD EPYC).", "r²SCAN+rVV10 elastic constants in VASP, 6 runs (116 to 121 atoms): 670 to 1,490 s each on 16 vCPUs (AMD EPYC, Intel Xeon).", "HSE06 levels in VASP, 4 runs (116 to 121 atoms): 56 to 124 s each on 16 vCPUs (AMD EPYC).", "r²SCAN optical spectrum in VASP, 4 runs (116 to 121 atoms): 281 to 433 s each on 16 vCPUs (AMD EPYC, Intel Xeon).", "r²SCAN response to a field in VASP, with no result, 2 runs: 56 to 85 s each on 16 vCPUs (AMD EPYC)."]}